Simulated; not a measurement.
{"property": "adsorption energy", "adsorbate": "HF", "adsorbate_name": "hydrogen fluoride", "adsorbate_formula": "HF", "surface": "TiN(111), with a full layer of NH in the places of the next N", "series": ["Adsorption of the hydrides of C, N, O and F on TiN(111), with a full layer of NH in the places of the next N, changing the element", "Adsorption of the hydrogen halides on TiN(111), with a full layer of NH in the places of the next N, changing the halogen", "Adsorption of fluorinating gases on TiN(111), with a full layer of NH in the places of the next N, changing the gas", "Adsorption of HF on NHx-ended nitrides, changing the nitride", "Adsorption of HF on TiN(111), changing how the surface is ended"], "definition": "The energy of the slab with one adsorbate, less those of the relaxed clean slab and the free adsorbate, so that a negative one means binding. It has no zero-point, thermal or spin–orbit term.", "method": "Plane-wave PAW DFT, with a dipole correction and Gaussian smearing of 0.2 eV, extrapolated to none. r²SCAN+rVV10 relaxed the slabs at a cutoff of 570 eV with a shifted 2×2 mesh, and their energies are single points with a shifted 3×3 mesh. rev-vdW-DF2 and vdW-DF2 each relaxed the lowest structure and its references again, with no search of its own (so a looser form may be lower in it) and with the slab scaled to its own lattice, at 510 eV (570 for vdW-DF2). The free adsorbate is in a box, at Γ with 0.01 eV of smearing. The DFT code's cutoffs are the middle of a smooth edge, and its single points have its search for lower electronic states. The slab's runs have no spin.", "slab": "The slab was cut from the bulk crystal, with 7 atomic layers, of which 4 are Ti. The lowest 3 are held at the bulk's places. A held layer of O covers its back. Its cell has 48 Ti, 48 N, 12 H and 12 O, and one adsorbate on one side, which is 1.08 per nm².", "search": "The learned potential PET-MAD with D3 and another learned potential proposed poses from 208 starts and 24 further moves. DFT took a few steps in 10 trials, and went on to relax 3. The search was for the whole molecule, and didn't look for its reactions, whose products may lie much lower. Starts were put in contact, so a barrier may lie between the gas and a structure here.", "known_errors": "This sort of face wasn't checked against measurements. On others r²SCAN+rVV10 mostly bound small adsorbates too strongly, with mean errors of 23% for atoms, radicals and CO on bare metals, 31% for other molecules there and 41% on bare conducting compounds. Against the RPA on its own structures, on Cu, Ru, Mo and TiN, r²SCAN+rVV10 bound molecules more strongly by 0.42 eV on average (44%, in 38 cases), and atoms and radicals by 0.45 eV (12%, in 17). rev-vdW-DF2 did so by 21% and 13%. In 70 random cases, two searches that were at least as thorough as this one differed by over 0.05 eV in five (by up to 1.2 eV, or about 50%), and in a sixth only one of them found a minimum with the molecule whole. So a lower structure is missed in a few per cent or more. In 25 cases, 1.3 to 2 times the area moved the energy by 0.02 eV on average (1%), and 0.19 at most. On ten metallic faces two more held layers moved CO's and O's energies by 0.06 eV on average (2%), and by 0.13 at most.", "notes": ["The full, ordered layer is an idealised ending."], "adsorption_energy_eV": {"r²SCAN+rVV10": -0.5, "rev-vdW-DF2": -0.42, "vdW-DF2": -0.33}, "agreement": "The 3 functionals agree on the sign. They span 0.17 eV, or 34% of r²SCAN+rVV10's value.", "log10_of_the_desorption_rate_per_s": {"about": "Only an estimate, which takes the binding energy for the barrier. Its prefactor of 1e15 per second is assumed, and could be off by two or three powers of ten. Each 0.1 eV of error in the energy is about another, and r²SCAN+rVV10 mostly binds too strongly, so the true rate is probably higher, and may lie outside the range. A reaction may come first.", "150 °C": {"r²SCAN+rVV10": 9, "range_over_the_functionals": [9, 11]}, "300 °C": {"r²SCAN+rVV10": 11, "range_over_the_functionals": [11, 12]}}, "in_r²SCAN+rVV10": {"geometry": {"about": "A bond here is a distance within 0.4 Å of the sum of two covalent radii, or 0.3 Å with H.", "binding": "No atom of it is within bonding distance of the surface. It donates 1 hydrogen bond.", "hydrogen_bonds_ang": [{"adsorbate F–H···N": 1.77}], "height_of_its_lowest_F_over_the_outermost_N_ang": 2.3, "its_most_changed_bonds_free_and_adsorbed_ang": {"F–H": [[0.921, 0.96]]}, "largest_move_in_the_slab_but_for_H_ang": {"N": 0.05}, "shortest_distance_to_its_periodic_images_ang": 10.04}, "parts_of_the_energy_eV": {"straining_the_slab": 0.15, "straining_the_adsorbate": 0.05, "joining_the_two_in_those_shapes": -0.7}, "rVV10's_term_within_the_whole_eV": -0.09, "bader_charges_e": {"net_on_the_adsorbate's_atoms": -0.07, "at_its_closest_bonds_before_and_after": {"adsorbate H": [0.72, 0.71], "surface N (which had bonds to 1 H and 3 Ti)": [-1.45, -1.5]}}, "dipole_of_the_free_adsorbate_debye": 1.79, "work_function_clean_and_covered_eV": [2.49, 3.25], "d_band_centre_of_the_clean_site_from_the_fermi_level_eV": {"Ti": 1.08}, "vibrations": {"about": "Harmonic and unscaled. The slab is fixed. Modes against the surface are rough, and those under 100 cm⁻¹ aren't listed.", "free_per_cm": [4092], "adsorbed_per_cm": [3241, 819, 735, 177, 115], "change_of_zero_point_energy_on_adsorption_eV": 0.07}, "other_relaxed_structures": [{"binding": "Its H is near enough to the surface's Ti for a long or partial bond. It donates 1 hydrogen bond.", "closest_bonds": ["adsorbate H to surface Ti (which had 6 N among its neighbours), 2.60 Å"], "energy_from_the_same_zero_eV": -0.46}], "structure": {"about": "In Å, from the slab's nearest atom, with z along the outward normal.", "cell_ang": [[10.347, 0.0, 0.0], [-5.174, 8.961, 0.0], [0.0, 0.0, 27.0]], "adsorbate": ["F 2.01 0.01 1.38", "H 1.66 0.00 0.49"], "nearest_atoms_of_the_slab": ["H 0.00 0.00 0.00", "N 0.52 0.00 -0.87", "H 3.12 1.49 0.08", "H 3.12 -1.49 0.08", "N 3.10 -1.50 -0.93", "N 3.10 1.51 -0.93", "Ti 1.37 -1.49 -1.98", "Ti 1.37 1.50 -1.98", "H 0.50 2.97 0.10", "H 0.50 -2.97 0.10", "Ti 3.96 0.01 -2.00", "N 0.50 -2.98 -0.92", "N 0.50 2.99 -0.92", "N 2.22 0.00 -3.22", "Ti -1.23 0.01 -2.04", "H 5.65 0.00 0.09"]}}, "as_the_other_functionals_relaxed_it": {"rev-vdW-DF2": {"lattice_longer_by_percent": 0.1, "distance_from_its_H_to_Ti_ang": 2.91}, "vdW-DF2": {"lattice_longer_by_percent": 2.5, "distance_from_its_H_to_Ti_ang": 3.08}}, "orbital_levels_from_the_vacuum_eV": {"about": "An empty level within 1.2 eV of the vacuum is left out.", "r²SCAN+rVV10": {"free_adsorbate": {"highest_filled": -10.07}}}, "runs_below": "They are those on the slab with its adsorbate, and any that ran out of memory. The references' had like inputs, and are left out with their warnings. The first steps were stopped after six on purpose, which the DFT code can call a failure.", "run_times": ["relaxations with a learned potential, and not DFT (122 atoms): 10 s on one shared H100.", "search for poses with the learned potential PET-MAD-S 1.6.0 and D3 (122 atoms): 851 s on 16 vCPUs (AMD EPYC).", "r²SCAN+rVV10 first steps from several poses in the DFT code, 3 runs (122 atoms): 517 to 924 s each on 8 vCPUs (AMD EPYC).", "r²SCAN+rVV10 relaxation (122 atoms): 444 s on 8 vCPUs (AMD EPYC).", "r²SCAN+rVV10 forces at displaced structures, for vibrations, in the DFT code (122 atoms): 658 s on 8 vCPUs (AMD EPYC).", "r²SCAN+rVV10 single point, 2 runs (122 atoms): 500 to 595 s each on 8 vCPUs (AMD EPYC, Intel Xeon).", "rev-vdW-DF2 relaxation (122 atoms): 155 s on 8 vCPUs (AMD EPYC).", "rev-vdW-DF2 single point (122 atoms): 128 s on 8 vCPUs (AMD EPYC).", "vdW-DF2 relaxation (122 atoms): 302 s on 8 vCPUs (AMD EPYC).", "vdW-DF2 single point (122 atoms): 131 s on 8 vCPUs (AMD EPYC)."]}